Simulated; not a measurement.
{"formula": "BaCoZn2Ga", "space_group": "P4/mmm", "property": "magnetic moments under pressure", "method": {"name": "r²SCAN, from cells of slightly less and more volume with the shape and atoms relaxed, at 0 K", "program": "dft", "known_error": "In our tests of r²SCAN on three strongly magnetic metals, the net moment's fall with pressure was within 12% of the measured one in two of them, but three times too small in YFe₂, and in 29 crystals whose d ln m/d ln V was 1 or more, another meta-GGA found no magnetic order in half, and typically differed by a factor of two in the rest."}, "notes": ["The remaining notes are on the crystal's structure and ground state.", "r²SCAN puts the magnetic metals Cr, Fe and Co too low in energy beside many of their compounds, so one that has been made can seem unstable, most of all where that element is among its competing phases."], "caution": "The crystal's structure or ground state is in some doubt; see the notes after the results.", "structure": {"cell": {"a": 4.771, "c": 4.61}, "sites": [["Ba", "1a", 0, 0, 0], ["Co", "1d", 0.5, 0.5, 0.5], ["Zn", "2e", 0, 0.5, 0.5], ["Ga", "1c", 0.5, 0.5, 0]], "relaxed_in": "r²SCAN", "starting_structure": "a calculated one from the Alexandria database"}, "values": {"log_moment_slope_with_log_volume": 3.48, "hydrostatic_bulk_modulus_GPa": 62.9}, "ground_state": {"method": "r²SCAN", "program": "dft", "energy_above_hull_meV_per_atom": 95, "magnetic_order": "antiferromagnetic"}, "notes_on_the_results": {"notes": ["With 2% less and more volume (steps of 0.02 in ln V), and the shape and atoms relaxed, in the same magnetic order, the pressure changes by +1.32 and −1.20 GPa, which is a bulk modulus of 62.9 GPa. Each 1% of volume changes a by 0.34% and c by 0.32%.", "The integral of the spin density's size, which is 0.25 μB per atom, changes by −7.19% when squeezed and by +6.75% when stretched, so d ln m/d ln V is 3.48.", "The remaining notes are on the crystal's structure and ground state.", "Only some starts reach its moments, and DFT often gives such a metal moments that the real one lacks, so this one's may not be real."]}, "run_times": {"this_property": ["r²SCAN relaxation in a fixed cell, 5 runs (10 atoms, 432 k-points, spin-polarised, 1 step): 9 to 16 s each on 16 vCPUs (AMD EPYC), summing to 68 s."]}}